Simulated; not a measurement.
{"formula": "BeGeP2", "space_group": "I-42d", "property": "lattice thermal conductivity", "of": {"temperature_K": 600}, "method": {"name": "the phonons' Boltzmann equation with three-phonon, four-phonon and isotope scattering, and wave-like tunnelling between branches, on forces from r²SCAN", "program": "The DFT code, phono3py 4.13 and FourPhonon 1.3, with our own scripts for the force constants", "known_error": "In our test of r²SCAN near 300 K on 44 crystals that are bonded in three dimensions, it lay typically 13% above single crystals' measured values and 50% above polycrystals', and one in ten was off by a factor of 2."}, "notes": ["The crystal is taken as perfectly ordered, and any mixing of its elements on one kind of site, as in a solid solution, would usually lower the conductivity, and greatly if their masses differ widely.", "The conductivity is a mean over directions, for the perfect lattice as it is at 0 K, whether or not that survives to this temperature.", "The force constants were fitted to the forces in 140 randomly displaced supercells, with Born charges found by perturbation theory with r²SCAN.", "The strongest bonds set the cubic forces' share, which says little of a loosely held atom.", "The carriers' medians are weighted by the heat that each mode carries, and that of the free path needn't be the product of the other two. These medians follow whichever modes still carry the heat, so more scattering can raise them.", "Branches are counted from the lowest at each wavevector.", "The phonons' mesh has 1,210 wavevectors, and a listed mode's share of the heat is that of all its equivalent wavevectors together. The modes nearest Γ also stand for the longer waves that the mesh misses, so their shares, and those of the lowest frequencies, depend on the mesh.", "Tunnelling between branches is in the conductivity, and is left out of the shares of the heat and of the medians.", "The grains' walls are taken to scatter every phonon.", "Wavevectors q are in the reciprocal axes of the conventional cell.", "The remaining notes are on the crystal's structure and ground state.", "The gap in r²SCAN is typically 20 to 30% too narrow, by our tests."], "values": {"conductivity_W_per_m_K": 31, "conductivity_by_axis_W_per_m_K": {"a": 30, "b": 30, "c": 32}, "isotopically_pure_conductivity_W_per_m_K": 34, "conductivity_in_100_nm_grains_W_per_m_K": 11, "frequency_below_which_heat_is_carried_in_100_nm_grains_cm-1": {"50%": 103, "90%": 249}, "percent_of_heat_by_the_lowest_three_branches_in_100_nm_grains": 70, "lattice_thermal_diffusivity_mm2_per_s": 14, "isochoric_heat_capacity_MJ_per_m3_K": 2.22, "heat_carriers": {"median_free_path_nm": 210, "median_speed_km_per_s": 3.8, "median_lifetime_ps": 50, "percent_of_heat_capacity_that_carries_half_the_heat": 0.84}, "frequency_below_which_heat_is_carried_cm-1": {"50%": 78, "90%": 143}, "percent_of_heat_by_frequency_cm-1": {"0 to 50": 28, "50 to 75": 17, "75 to 100": 29, "100 to 125": 13, "125 to 150": 4, "150 to 175": 2, "175 to 200": 0, "200 to 225": 2, "over 225": 5}, "percent_of_heat_by_branch": {"1": 37, "2": 22, "3": 29, "4": 3, "5": 1, "6": 1, "7 to 24": 7}, "modes_that_carry_the_most_heat": [{"branch": 3, "at": "q = (1/11, 0, 0)", "equivalent_wavevectors": 4, "frequency_cm-1": 40, "speed_km_per_s": 6.7, "lifetime_ps": 310, "percent_of_heat": 7.8}, {"branch": 1, "at": "q = (1/11, 0, 1/5)", "equivalent_wavevectors": 8, "frequency_cm-1": 34, "speed_km_per_s": 3.8, "lifetime_ps": 500, "percent_of_heat": 7.3}, {"branch": 3, "at": "q = (0, 0, 1/5)", "equivalent_wavevectors": 2, "frequency_cm-1": 44, "speed_km_per_s": 6.8, "lifetime_ps": 290, "percent_of_heat": 4.2}, {"branch": 1, "at": "q = (1/11, 1/11, 0)", "equivalent_wavevectors": 4, "frequency_cm-1": 32, "speed_km_per_s": 3.7, "lifetime_ps": 480, "percent_of_heat": 3.3}, {"branch": 3, "at": "q = (1/11, 0, 1/5)", "equivalent_wavevectors": 8, "frequency_cm-1": 63, "speed_km_per_s": 6.8, "lifetime_ps": 54, "percent_of_heat": 2.6}, {"branch": 1, "at": "q = (2/11, 1/11, 1/5)", "equivalent_wavevectors": 16, "frequency_cm-1": 59, "speed_km_per_s": 3.9, "lifetime_ps": 72, "percent_of_heat": 1.7}, {"branch": 1, "at": "q = (2/11, 1/11, 2/5)", "equivalent_wavevectors": 16, "frequency_cm-1": 68, "speed_km_per_s": 3.1, "lifetime_ps": 120, "percent_of_heat": 1.6}, {"branch": 3, "at": "q = (2/11, 1/11, 1/5)", "equivalent_wavevectors": 16, "frequency_cm-1": 103, "speed_km_per_s": 5.9, "lifetime_ps": 30, "percent_of_heat": 1.6}], "heat_capacity_weighted_anharmonic_linewidth_percent_of_frequency": 0.61, "cubic_forces_at_classical_thermal_displacements_percent_of_harmonic": 20, "four_phonon_percent_of_heat_carrying_phonons_scattering": 13, "tunnelling_percent_of_conductivity": 1}, "structure": {"cell": {"a": 5.185, "c": 10.399}, "sites": [["Be", "4a", 0, 0, 0], ["Ge", "4b", 0, 0, 0.5], ["P", "8d", 0.2245, 0.25, 0.125]], "relaxed_in": "r²SCAN", "starting_structure": "a calculated one from the Materials Project"}, "ground_state": {"method": "r²SCAN", "program": "dft", "energy_above_hull_meV_per_atom": 0, "magnetic_order": "none"}, "notes_on_the_results": {"notes": ["The conductivity would be 15% higher without four-phonon scattering, and 1% lower in the relaxation-time approximation.", "Our own correction for the longest sound waves, which phono3py's mesh samples poorly, gives 13% of the conductivity.", "By the fitted force constants, the lowest optical mode at Γ is 144 cm⁻¹, moving the atoms mostly perpendicular to c, with 70% of its kinetic energy on Ge and 28% on P; and the lowest mode of the waves that double the cell, at q = (1/2, 1/2, 0), is 105 cm⁻¹, with 67% of its kinetic energy on Ge and 31% on P.", "A separate calculation of its harmonic spectrum, by frozen waves, found no imaginary mode at its own wavevectors."]}, "run_times": {"this_property": ["Drawing of randomly displaced supercells: 1 s on 4 vCPUs (AMD EPYC).", "r²SCAN single point, 70 runs: from 6 s (32 atoms, 18 k-points) to 15 s (40 atoms, 16 k-points) on 16 vCPUs (AMD EPYC), summing to 10 min.", "r²SCAN single point, 74 runs: from 10 s (24 atoms, 16 k-points) to 19 s (40 atoms, 9 k-points) on 4 vCPUs (AMD EPYC), summing to 17 min.", "r²SCAN DFPT permittivity and Born charges with their ground state (8 atoms, 147 k-points, further k-points of its own for the field's response): 22 s on 4 vCPUs (Intel Xeon 6975P-C).", "phono3py and FourPhonon, phonon Boltzmann transport with three-phonon scattering and randomly sampled four-phonon processes, after a fit of force constants to given forces (8 atoms, 1,210 three-phonon q-points): 3.3 min on 16 vCPUs (AMD EPYC).", "Together these used 4.8 vCPU-hours."]}}